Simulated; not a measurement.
{"series": "Ions by the loss of X from PClX2, in the gas", "what_changes": "the ligand X", "about": "These values are gathered from the members' own records, and the series may have further members that aren't given here. A pair of members is compared in the methods that have both. The methods disagree on it if two put it in opposite orders, each by more than any stated margin, and it's otherwise too close to tell if one is within that margin. Signs are counted likewise. A percentage is null where the mean size is within the margin. Agreement between methods doesn't show that they're right.", "quantities": [{"quantity": "the threshold at 0 K of dissociative attachment, with the electron on what is lost, in eV", "methods_and_checks": ["A threshold is the least energy that an electron has to bring for the parts at rest, with no barrier or resonance calculated, and a negative one means that the step gives out energy. Single points in PySCF, in a triple-zeta basis with diffuse functions (quadruple zeta for CCSD(T)), on ωB97X-D3(BJ) structures, with a shared spin–orbit shift and, unless the value is vertical, zero-point energy. A member may never have been made. Each ion has the lowest form that any start reached. Other isomers weren't searched for, and may lie lower. Thresholds of attachment aren't checked against measurements."], "members": [{"member": "e⁻ + PH2Cl → PHCl + H⁻ (X = H)", "ωB97M-V": 2.51, "PBE0-D3(BJ)": 2.54, "r²SCAN-D4": 2.43, "B2GP-PLYP-D3(BJ)": 2.66, "CCSD(T)": 2.54}, {"member": "e⁻ + PF2Cl → PFCl + F⁻ (X = F)", "ωB97M-V": 2.02, "PBE0-D3(BJ)": 1.9, "r²SCAN-D4": 1.92, "B2GP-PLYP-D3(BJ)": 1.86, "CCSD(T)": 1.97}, {"member": "e⁻ + PClBr2 → PClBr + Br⁻ (X = Br)", "ωB97M-V": -0.67, "PBE0-D3(BJ)": -0.67, "r²SCAN-D4": -0.73, "B2GP-PLYP-D3(BJ)": -0.69, "CCSD(T)": -0.73}], "agreement": {"margin": 0.05, "all methods": {"on_each_member's_sign": {"agree": 3, "disagree": 0}, "on_each_pair's_order": {"agree": 3, "disagree": 0}}, "PBE0-D3(BJ) against ωB97M-V": {"on_each_member's_sign": {"agree": 3, "disagree": 0}, "on_each_pair's_order": {"agree": 3, "disagree": 0}, "mean_difference": -0.03, "mean_absolute_difference_as_percent_of_the_mean_size": 2.9, "mean_absolute_difference_in_changes_between_members_as_percent_of_their_mean_size": 4.7}, "r²SCAN-D4 against ωB97M-V": {"on_each_member's_sign": {"agree": 3, "disagree": 0}, "on_each_pair's_order": {"agree": 3, "disagree": 0}, "mean_difference": -0.08, "mean_absolute_difference_as_percent_of_the_mean_size": 4.6, "mean_absolute_difference_in_changes_between_members_as_percent_of_their_mean_size": 1.3}, "B2GP-PLYP-D3(BJ) against ωB97M-V": {"on_each_member's_sign": {"agree": 3, "disagree": 0}, "on_each_pair's_order": {"agree": 3, "disagree": 0}, "mean_difference": -0.01, "mean_absolute_difference_as_percent_of_the_mean_size": 6.3, "mean_absolute_difference_in_changes_between_members_as_percent_of_their_mean_size": 9.7}, "CCSD(T) against ωB97M-V": {"on_each_member's_sign": {"agree": 3, "disagree": 0}, "on_each_pair's_order": {"agree": 3, "disagree": 0}, "mean_difference": -0.0267, "mean_absolute_difference_as_percent_of_the_mean_size": 2.7, "mean_absolute_difference_in_changes_between_members_as_percent_of_their_mean_size": 2.8}}}, {"quantity": "the threshold at 0 K of dissociative ionisation, in eV", "methods_and_checks": ["A threshold is the least energy that an electron has to bring for the parts at rest, with no barrier or resonance calculated, and a negative one means that the step gives out energy. Single points in PySCF, in a triple-zeta basis with diffuse functions (quadruple zeta for CCSD(T)), on ωB97X-D3(BJ) structures, with a shared spin–orbit shift and, unless the value is vertical, zero-point energy. A member may never have been made. Each ion has the lowest form that any start reached. Other isomers weren't searched for, and may lie lower. The check that follows covers only the members that are marked as within it. On 16 measured thresholds of dissociative ionisation (of halomethanes, three hydrides and three carbonyls), ωB97M-V is off by a mean of 0.25 eV (2.1%), which passes the limit of 3% that was set beforehand, as do its trends."], "members": [{"member": "e⁻ + PH2Cl → PHCl⁺ + H + 2 e⁻ (X = H)", "ωB97M-V": 12.24, "PBE0-D3(BJ)": 12.33, "r²SCAN-D4": 12.38, "B2GP-PLYP-D3(BJ)": 12.23, "CCSD(T)": 12.31}, {"member": "e⁻ + PF2Cl → PFCl⁺ + F + 2 e⁻ (X = F)", "ωB97M-V": 13.94, "PBE0-D3(BJ)": 13.95, "r²SCAN-D4": 14.04, "B2GP-PLYP-D3(BJ)": 13.93, "CCSD(T)": 13.99}], "agreement": {"margin": 0.05, "all methods": {"on_each_member's_sign": {"agree": 2, "disagree": 0}, "on_each_pair's_order": {"agree": 1, "disagree": 0}}, "PBE0-D3(BJ) against ωB97M-V": {"on_each_member's_sign": {"agree": 2, "disagree": 0}, "on_each_pair's_order": {"agree": 1, "disagree": 0}, "mean_difference": 0.05, "mean_absolute_difference_as_percent_of_the_mean_size": 0.4, "mean_absolute_difference_in_changes_between_members_as_percent_of_their_mean_size": 4.7}, "r²SCAN-D4 against ωB97M-V": {"on_each_member's_sign": {"agree": 2, "disagree": 0}, "on_each_pair's_order": {"agree": 1, "disagree": 0}, "mean_difference": 0.12, "mean_absolute_difference_as_percent_of_the_mean_size": 0.9, "mean_absolute_difference_in_changes_between_members_as_percent_of_their_mean_size": 2.4}, "B2GP-PLYP-D3(BJ) against ωB97M-V": {"on_each_member's_sign": {"agree": 2, "disagree": 0}, "on_each_pair's_order": {"agree": 1, "disagree": 0}, "mean_difference": -0.01, "mean_absolute_difference_as_percent_of_the_mean_size": 0.1, "mean_absolute_difference_in_changes_between_members_as_percent_of_their_mean_size": 0.0}, "CCSD(T) against ωB97M-V": {"on_each_member's_sign": {"agree": 2, "disagree": 0}, "on_each_pair's_order": {"agree": 1, "disagree": 0}, "mean_difference": 0.06, "mean_absolute_difference_as_percent_of_the_mean_size": 0.5, "mean_absolute_difference_in_changes_between_members_as_percent_of_their_mean_size": 1.2}}}, {"quantity": "the threshold at 0 K of dissociative attachment, with the electron on what remains, in eV", "methods_and_checks": ["A threshold is the least energy that an electron has to bring for the parts at rest, with no barrier or resonance calculated, and a negative one means that the step gives out energy. Single points in PySCF, in a triple-zeta basis with diffuse functions (quadruple zeta for CCSD(T)), on ωB97X-D3(BJ) structures, with a shared spin–orbit shift and, unless the value is vertical, zero-point energy. A member may never have been made. Each ion has the lowest form that any start reached. Other isomers weren't searched for, and may lie lower. Thresholds of attachment aren't checked against measurements."], "members": [{"member": "e⁻ + PH2Cl → PHCl⁻ + H (X = H)", "ωB97M-V": 1.81, "PBE0-D3(BJ)": 1.78, "r²SCAN-D4": 1.81, "B2GP-PLYP-D3(BJ)": 1.81, "CCSD(T)": 1.8}, {"member": "e⁻ + PF2Cl → PFCl⁻ + F (X = F)", "ωB97M-V": 4.13, "PBE0-D3(BJ)": 4.04, "r²SCAN-D4": 4.19, "B2GP-PLYP-D3(BJ)": 4.1, "CCSD(T)": 4.1}], "agreement": {"margin": 0.05, "all methods": {"on_each_member's_sign": {"agree": 2, "disagree": 0}, "on_each_pair's_order": {"agree": 1, "disagree": 0}}, "PBE0-D3(BJ) against ωB97M-V": {"on_each_member's_sign": {"agree": 2, "disagree": 0}, "on_each_pair's_order": {"agree": 1, "disagree": 0}, "mean_difference": -0.06, "mean_absolute_difference_as_percent_of_the_mean_size": 2.0, "mean_absolute_difference_in_changes_between_members_as_percent_of_their_mean_size": 2.6}, "r²SCAN-D4 against ωB97M-V": {"on_each_member's_sign": {"agree": 2, "disagree": 0}, "on_each_pair's_order": {"agree": 1, "disagree": 0}, "mean_difference": 0.03, "mean_absolute_difference_as_percent_of_the_mean_size": 1.0, "mean_absolute_difference_in_changes_between_members_as_percent_of_their_mean_size": 2.6}, "B2GP-PLYP-D3(BJ) against ωB97M-V": {"on_each_member's_sign": {"agree": 2, "disagree": 0}, "on_each_pair's_order": {"agree": 1, "disagree": 0}, "mean_difference": -0.015, "mean_absolute_difference_as_percent_of_the_mean_size": 0.5, "mean_absolute_difference_in_changes_between_members_as_percent_of_their_mean_size": 1.3}, "CCSD(T) against ωB97M-V": {"on_each_member's_sign": {"agree": 2, "disagree": 0}, "on_each_pair's_order": {"agree": 1, "disagree": 0}, "mean_difference": -0.02, "mean_absolute_difference_as_percent_of_the_mean_size": 0.7, "mean_absolute_difference_in_changes_between_members_as_percent_of_their_mean_size": 0.9}}}]}